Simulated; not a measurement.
{"formula": "MnZn2H5", "space_group": "Imm2", "property": "refractive index and optical absorption", "method": {"name": "r²SCAN by independent particles, moved to HSE06's gap, without excitons, local fields, phonons or spin–orbit coupling", "program": "dft"}, "notes": ["The onsets share the error of HSE06's gap. In our tests on eight compounds of Cr, Fe, Co or Ni without moments, HSE06's gap was always wider than the measured one, by 0.5 to 2.3 eV, about as much as it lay above plain r²SCAN's.", "Coordinates of k are in the reciprocal axes of the conventional cell."], "caution": "Some of these results are doubtful; see the notes after them.", "values": {"refractive_index_at_long_wavelengths": 2.36, "electronic_permittivity": 5.58, "refractive_index_at_589_nm": 2.45, "refractive_index_at_589_nm_by_polarisation": {"along a": 2.46, "along b": 2.45, "along c": 2.43}, "birefringence_at_long_wavelengths": 0.017, "birefringence_at_589_nm": 0.026, "abbe_number": null, "onset_of_direct_absorption_at_1_per_μm_eV": 2.93, "onset_above_band_gap_eV": 0.37, "onset_of_direct_absorption_at_10_per_μm_eV": 4.24, "direct_absorption_at_589_nm_per_μm": 0, "efficiency_of_an_ideal_solar_cell_0.5_μm_thick_by_direct_absorption_percent": 5.5}, "structure": {"cell": {"a": 3.193, "b": 6.461, "c": 6.147}, "sites": [["Mn", "2a", 0, 0, 0], ["Zn", "4d", 0, 0.2821, 0.2857], ["H", "2a", 0, 0, 0.2684], ["H", "2a", 0, 0, 0.7358], ["H", "2b", 0, 0.5, 0.5861], ["H", "4d", 0, 0.254, 0.9865]], "relaxed_in": "r²SCAN", "starting_structure": "a calculated one from the Alexandria database"}, "ground_state": {"method": "r²SCAN", "program": "dft", "energy_above_hull_meV_per_atom": 52, "magnetic_order": "none"}, "notes_on_the_results": {"notes": ["The shift to HSE06's gap, of 1.61 eV, is probably set by d or f levels. It would then be false for the other transitions, and this spectrum far from the real one.", "Every transition is moved up by 1.61 eV, which makes the least direct gap 2.55 eV, as in HSE06. That is also its band gap.", "The transition across r²SCAN's least direct gap, at the zone-boundary point k = (0, 1, 0), is forbidden or nearly so: its Kane energy 2|p|²/m is under 0.01 eV. No transition at that point up to 3.0 eV higher has a mean Kane energy of 1 eV.", "Direct absorption that is under 1 per μm, but can still matter in a thick piece, begins at the least direct gap of 2.55 eV.", "Some polarisation reaches 1 per μm at 2.72 eV, and at 3.71 eV all of them do, a spread of 0.98 eV. By axis, it is first reached at 2.72 eV along a, 3.62 eV along b and 3.71 eV along c.", "Up to 10 eV, the mean ε₂, smoothed by 0.1 eV, has peaks of 2.3 at 4.5 eV and 13 at 7.8 eV.", "The mean index rises by 0.0758 from 656 to 486 nm, for an Abbe number of 19.1, which doesn't count, since the crystal absorbs at or near those wavelengths.", "Sunlight (AM1.5G) offers 5.6 mA/cm² above the band gap of 2.55 eV, of which a film 500 nm thick on a mirror, with no reflection at its front, absorbs 2.7. With only the radiative loss of a perfect absorber with that gap, a film's efficiency would be 5.5%. That is as uncertain as the absorption near the edge.", "The shift exceeds the gap that it corrects, so the strength of the absorption near the edge is uncertain.", "The remaining notes are on the crystal's structure and ground state.", "At its size, the gap in r²SCAN is typically 20 to 40% too narrow, by our tests, and can be under half the real one."], "on_the_method": {"known_error": "In our test on pyrite, in which so large a shift was set by d levels, this method put the edge of absorption over 1 eV too high."}}, "run_times": {"this_property": ["HSE06 single point with band energies (8 atoms, 324 k-points, bands at 4 k-points): 17 s on 16 vCPUs (Intel Xeon).", "r²SCAN single point with independent-particle optics (8 atoms, 540 k-points, 270-point k-mesh for the optics, 45 bands, k·p interpolation between the k-points): 35 s on 4 vCPUs (Intel Xeon).", "r²SCAN single point with independent-particle optics (8 atoms, 540 k-points, 1 k-point for the optics, 16 empty bands): 18 s on 4 vCPUs (Intel Xeon).", "Together these used 8.1 vCPU-minutes."]}}